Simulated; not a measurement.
{"formula": "Sr2La3Sn4", "space_group": "P2_1/c", "property": "Mössbauer parameters", "of": {"nucleus": "119Sn"}, "method": {"name": "r²SCAN", "program": "dft", "known_error": "In our tests its isomer shifts missed 27 measured ones by 0.12 mm/s on average, and its splittings were typically a quarter off, and too large for tin(II)."}, "notes": ["The parameters are for atoms at rest. Velocities are for the γ ray of 23.87 keV. The splitting has the sign of eQVzz, for the excited level's tabulated quadrupole moment Q of −132 mb (Stone, IAEA, INDC(NDS)-0833, 2021). A site's number counts its element's sites in the structure's order.", "The hyperfine field rests on the calculated magnetic order, leaves out its orbital and dipolar parts, and isn't given as a value. At Sb in Pd₂MnSb it was 15% too large (Phys. Rev. C 13, OSTI 7362589).", "The isomer shift is against CaSnO₃ or SnO₂, from the density at the nucleus by a straight line that is fitted to the measured shifts of 27 sites. How well it ranks similar crystals hasn't been tested.", "Spin–orbit coupling is left out, which can move the gradients at and beside Sn. In our tests it moved some heavy elements' by next to nothing, and Bi's in Bi₂Se₃ by over half.", "The gradients are those of the magnetic state, whose order, uneven filling of the orbitals or slight distortion can give a site a gradient or an asymmetry that the structure's symmetry forbids.", "The remaining notes are on the crystal's structure and ground state.", "r²SCAN can give a metal moments that are too large, or that the real one lacks, and can choose the wrong order."], "caution": "The crystal's structure or ground state is in some doubt; see the notes after the results.", "structure": {"cell": {"a": 8.724, "b": 8.854, "c": 8.475, "beta": 106.5}, "sites": [["Sr", "4e", 0.3038, 0.1822, 0.4241], ["La", "2a", 0, 0, 0], ["La", "4e", 0.2561, 0.6723, 0.2473], ["Sn", "4e", -0.0007, 0.1213, 0.6263], ["Sn", "4e", 0.4155, 0.5348, 0.6291]], "relaxed_in": "r²SCAN", "starting_structure": "a guess, made by putting other elements into another crystal's structure, and relaxing or resizing it with learned potentials"}, "values": {"sites": {"Sn1": {"isomer_shift_mm_per_s": 1.91, "quadrupole_splitting_mm_per_s": -1.56, "Vzz_1e21_V_per_m2": 17.5, "asymmetry": 0.68, "Vzz_axis": "towards a neighbouring Sn", "contact_hyperfine_field_T": null}, "Sn2": {"isomer_shift_mm_per_s": 1.95, "quadrupole_splitting_mm_per_s": -1.71, "Vzz_1e21_V_per_m2": 20.2, "asymmetry": 0.35, "Vzz_axis": "towards a neighbouring Sn", "contact_hyperfine_field_T": null}}, "mean_isomer_shift_mm_per_s": 1.93}, "ground_state": {"method": "r²SCAN", "program": "dft", "energy_above_hull_meV_per_atom": 0, "magnetic_order": "ferromagnetic", "kind_of_order_is_decided_in_this_method": false}, "notes_on_the_results": {"notes": ["At Sn1 the calculation gives a contact hyperfine field of −0.9 T, counted as positive along the crystal's net spin moment.", "At Sn2 the calculation gives a contact hyperfine field of −0.6 T, counted as positive along the crystal's net spin moment.", "By Löwdin's projections, Sn1's valence shell holds 1.37 s and 3.12 p electrons, of which the p orbital along the axis of Vzz holds 0.87 electrons, and the two across it 1.12 each on average; Sn2's valence shell holds 1.38 s and 3.14 p electrons, of which the p orbital along the axis of Vzz holds 0.85 electrons, and the two across it 1.14 each on average. These counts move charge from anions to cations, so they compare only between sites with like neighbours, and to about 0.03 electron. In our tests such counts followed large changes of a gradient, but not always those of about 10%. In a few test crystals an s electron was worth about +3.6 mm/s of shift, and a p electron −0.4.", "The remaining notes are on the crystal's structure and ground state.", "The magnetic order is undecided, since the lowest states are too close to rank with confidence."]}, "run_times": {"this_property": ["r²SCAN single point with electric field gradients, 2 runs (18 atoms, spin-polarised): 2.6 min (144 k-points) and 2.9 min (336 k-points) on 16 vCPUs (AMD EPYC).", "r²SCAN single point (18 atoms, 144 k-points, spin-polarised): 1.8 min on 16 vCPUs (AMD EPYC).", "Together these used 1.9 vCPU-hours."]}}